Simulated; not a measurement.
{"formula": "Y2ScPdO", "space_group": "P4/mmm", "property": "plasma frequency and Fermi velocity", "method": {"name": "r²SCAN", "program": "The DFT code and BoltzTraP2 26.3.1", "known_error": "In our tests on 28 metals, its plasma frequencies missed the measured ones by 13% in the median and were mostly too high, most of all in the magnets Fe and FeSn, at 1.7 and 2.6 times the measured."}, "notes": ["BoltzTraP2 interpolated the bands from 210 irreducible k-points. The sums over the Fermi surface are at 300 K, without spin–orbit coupling. The plasma frequency is Drude's, unscreened. All electrons are taken to have one mean free path λ, which isn't calculated. Correlations that make electrons heavier are left out."], "structure": {"cell": {"a": 4.8, "c": 4.176}, "sites": [["Y", "2e", 0, 0.5, 0.5], ["Sc", "1a", 0, 0, 0], ["Pd", "1c", 0.5, 0.5, 0], ["O", "1b", 0, 0, 0.5]], "relaxed_in": "r²SCAN", "starting_structure": "a calculated one from the Alexandria database"}, "values": {"plasma_frequency_eV": 3.63, "rms_fermi_velocity_1e5_m_per_s": 4.21, "resistivity_times_mean_free_path_1e-16_ohm_m2": 16.8, "lowest_plasma_frequency_eV": 2.95, "highest_plasma_frequency_eV": 4.71, "resistivity_times_mean_free_path_along_best_axis_1e-16_ohm_m2": 10.5, "resistivity_times_mean_free_path_along_worst_axis_1e-16_ohm_m2": 23.8}, "ground_state": {"method": "r²SCAN", "program": "dft", "energy_above_hull_meV_per_atom": 119, "magnetic_order": "none"}, "notes_on_the_results": {"notes": ["The plasma frequency is 2.95 eV in the ab plane and 4.71 along c, with a root mean square of 3.63. On their own k-mesh, these sums have 0.55 states per eV and atom at the Fermi level.", "The resistivity times λ is 23.8 × 10⁻¹⁶ Ω m² in the ab plane and 10.5 along c, with a harmonic mean of 16.8."]}, "run_times": {"this_property": ["r²SCAN single point with band energies, 3 runs (5 atoms, 432 k-points): from 11 s (bands at 90 k-points) to 41 s (bands at 320 k-points) on 4 vCPUs (Intel Xeon), summing to 65 s.", "BoltzTraP2, band interpolation and Boltzmann transport, 2 runs (5 atoms, 5 bands): 6 s (90 irreducible k-points) and 7 s (210 irreducible k-points) on 4 vCPUs (AMD EPYC).", "Together these used 5.2 vCPU-minutes."]}}